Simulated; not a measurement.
{"material": "amorphous Ca₀.₅Si₀.₅O₀.₉₁N₀.₃₉ on GaN", "family": "amorphous insulators on GaN and silicon carbide", "design": {"channel": "GaN", "host": "Si", "guest": "Ca", "share": 0.5, "nitrogen": 0.3}, "what": "one periodic stack of amorphous Ca₀.₅Si₀.₅O₀.₉₁N₀.₃₉ and GaN(0001), with two interfaces", "formula": "Ca27Ga120H18N144O54Si27", "method": "Quenched from the melt with the learned potential PET-MAD, and partly relaxed in r²SCAN with the channel's inner planes held. The barriers use this stack's line-up, HSE06 edges for the channel, and dielectric-dependent PBE0 edges for the vibrating glass. The channel is two mirrored halves, whose backs are capped with hydrogen and face each other across a gap.", "check_against_measurements": {"summary": "Barriers for holes were compared with 18 photoemission values from three groups, mostly of simple oxides on GaN. A change of insulator within one group's values was 0.63 eV off, against 1.03 eV for predicting no change, but among the metal oxides alone it was hardly better than predicting no change. Barriers for electrons failed the same check (1.6 eV off, no better than no change), and oxynitrides, the interface's own dipole and the other properties are unchecked.", "properties": {"barrier for holes": {"bar": "missed, with an error in a change of 0.63 eV, where 0.5 was allowed and predicting no change gives 1.03", "least_change_taken_as_resolved": "0.65 eV"}}, "failed": {"barrier for electrons": "an error in a change of 1.63 eV, against a bar of 0.50 and 1.60 for predicting no change"}}, "known_limit": "Against 12 measured cases on GaN and SiC, ten of this method's conduction edges were within about 0.8 eV, as often high as low. MgO's was about 3 eV too low, and that of an oxide of Al and Ti 1.5 eV too high. So a change in the barrier for electrons between insulators was no better than predicting none.", "caveats": ["By our own rule, a cell is partly crystallised if its cations' strongest Bragg peak is over half a perfect crystal's. Glassy ones have 0.15 to 0.4 of it, and some lie between.", "The hybrid's gaps of these glasses can miss those of real films by about 2 eV either way. Silica's is 9.9 eV against a measured 8.9 (Afanas'ev and Stesmans, 2000), and MgO's barriers on GaN are 2.3 eV for holes and 0.1 for electrons, against a measured 1.2 and 2.8 (Supardan and colleagues, 2019)."], "against_photoemission": "This very pair wasn't compared. In the check's SiO₂ on GaN, the barrier for holes is within 0.1 eV of the median of 2 series of measurements (whose values span 1.2 eV). Nitrogen moves the valence edge, and this design may miss by another amount.", "quench_ps": 13.8, "partly_crystallised": false, "strongest_bragg_peak_of_the_cations": 0.184, "barriers_ev": {"electrons": 2.112, "holes": 0.121}, "r2scan_gap_at_one_k_point_ev": 1.217, "largest_force_left_ev_angstrom": 0.108, "structure_from_learned_potential": {"lattice_angstrom": [[9.567, 5.524, 0.0], [-9.567, 5.524, 0.0], [0.0, 0.0, 48.421]], "sites_fractional": [["Ga", 0.0099, 0.5106, 0.579], ["Ga", 0.1762, 0.8331, 0.5796], ["Ga", 0.0127, 0.0001, 0.5792], ["Ga", 0.1791, 0.3376, 0.5804], ["Ga", 0.3443, 0.6736, 0.5804], ["Ga", 0.3423, 0.1704, 0.58], ["Ga", 0.5082, 0.504, 0.5772], ["Ga", 0.6768, 0.838, 0.5783], ["Ga", 0.5066, 0.0038, 0.577], ["Ga", 0.6759, 0.3375, 0.5802], ["Ga", 0.84, 0.6736, 0.5787], ["Ga", 0.8446, 0.1751, 0.5799], ["N", 0.1781, 0.6696, 0.5655], ["N", 0.3381, 0.0038, 0.5666], ["N", 0.1756, 0.1702, 0.5666], ["N", 0.3401, 0.5051, 0.5666], ["N", 0.5075, 0.8375, 0.565], ["N", 0.5091, 0.3346, 0.566], ["N", 0.673, 0.6703, 0.5652], ["N", 0.8475, 0.0083, 0.567], ["N", 0.6759, 0.1717, 0.5666], ["N", 0.8373, 0.5045, 0.5661], ["N", 0.0097, 0.8338, 0.5656], ["N", 0.0128, 0.3412, 0.5669], ["Ga", 0.1683, 0.6669, 0.5257], ["Ga", 0.3331, 0.0004, 0.5258], ["Ga", 0.1678, 0.1673, 0.526], ["Ga", 0.3334, 0.501, 0.526], ["Ga", 0.5002, 0.8329, 0.5254], ["Ga", 0.5013, 0.3329, 0.5257], ["Ga", 0.6676, 0.6673, 0.5252], ["Ga", 0.8354, 0.0016, 0.5261], ["Ga", 0.6683, 0.1679, 0.5258], ["Ga", 0.8334, 0.5005, 0.5258], ["Ga", 0.0012, 0.8331, 0.5256], ["Ga", 0.0022, 0.3347, 0.5262], ["N", 0.0, 0.5, 0.5126], ["N", 0.1667, 0.8333, 0.5126], ["N", 0.0, 0.0, 0.5126], ["N", 0.1667, 0.3333, 0.5126], ["N", 0.3333, 0.6667, 0.5126], ["N", 0.3333, 0.1667, 0.5126], ["N", 0.5, 0.5, 0.5126], ["N", 0.6667, 0.8333, 0.5126], ["N", 0.5, 0.0, 0.5126], ["N", 0.6667, 0.3333, 0.5126], ["N", 0.8333, 0.6667, 0.5126], ["N", 0.8333, 0.1667, 0.5126], ["Ga", 0.0, 0.5, 0.4722], ["Ga", 0.1667, 0.8333, 0.4722], ["Ga", 0.0, 0.0, 0.4722], ["Ga", 0.1667, 0.3333, 0.4722], ["Ga", 0.3333, 0.6667, 0.4722], ["Ga", 0.3333, 0.1667, 0.4722], ["Ga", 0.5, 0.5, 0.4722], ["Ga", 0.6667, 0.8333, 0.4722], ["Ga", 0.5, 0.0, 0.4722], ["Ga", 0.6667, 0.3333, 0.4722], ["Ga", 0.8333, 0.6667, 0.4722], ["Ga", 0.8333, 0.1667, 0.4722], ["N", 0.1667, 0.6667, 0.459], ["N", 0.3333, 1.0, 0.459], ["N", 0.1667, 0.1667, 0.459], ["N", 0.3333, 0.5, 0.459], ["N", 0.5, 0.8333, 0.459], ["N", 0.5, 0.3333, 0.459], ["N", 0.6667, 0.6667, 0.459], ["N", 0.8333, 1.0, 0.459], ["N", 0.6667, 0.1667, 0.459], ["N", 0.8333, 0.5, 0.459], ["N", 0.0, 0.8333, 0.459], ["N", 1.0, 0.3333, 0.459], ["Ga", 0.1667, 0.6667, 0.4185], ["Ga", 0.3333, 1.0, 0.4185], ["Ga", 0.1667, 0.1667, 0.4185], ["Ga", 0.3333, 0.5, 0.4185], ["Ga", 0.5, 0.8333, 0.4185], ["Ga", 0.5, 0.3333, 0.4185], ["Ga", 0.6667, 0.6667, 0.4185], ["Ga", 0.8333, 1.0, 0.4185], ["Ga", 0.6667, 0.1667, 0.4185], ["Ga", 0.8333, 0.5, 0.4185], ["Ga", 0.0, 0.8333, 0.4185], ["Ga", 1.0, 0.3333, 0.4185], ["N", 0.0, 0.5, 0.4053], ["N", 0.1667, 0.8333, 0.4053], ["N", 0.0, 0.0, 0.4053], ["N", 0.1667, 0.3333, 0.4053], ["N", 0.3333, 0.6667, 0.4053], ["N", 0.3333, 0.1667, 0.4053], ["N", 0.5, 0.5, 0.4053], ["N", 0.6667, 0.8333, 0.4053], ["N", 0.5, 0.0, 0.4053], ["N", 0.6667, 0.3333, 0.4053], ["N", 0.8333, 0.6667, 0.4053], ["N", 0.8333, 0.1667, 0.4053], ["Ga", 0.0, 0.5, 0.3649], ["Ga", 0.1667, 0.8333, 0.3649], ["Ga", 0.0, 0.0, 0.3649], ["Ga", 0.1667, 0.3333, 0.3649], ["Ga", 0.3333, 0.6667, 0.3649], ["Ga", 0.3333, 0.1667, 0.3649], ["Ga", 0.5, 0.5, 0.3649], ["Ga", 0.6667, 0.8333, 0.3649], ["Ga", 0.5, 0.0, 0.3649], ["Ga", 0.6667, 0.3333, 0.3649], ["Ga", 0.8333, 0.6667, 0.3649], ["Ga", 0.8333, 0.1667, 0.3649], ["N", 0.1667, 0.6667, 0.3517], ["N", 0.3333, 1.0, 0.3517], ["N", 0.1667, 0.1667, 0.3517], ["N", 0.3333, 0.5, 0.3517], ["N", 0.5, 0.8333, 0.3517], ["N", 0.5, 0.3333, 0.3517], ["N", 0.6667, 0.6667, 0.3517], ["N", 0.8333, 1.0, 0.3517], ["N", 0.6667, 0.1667, 0.3517], ["N", 0.8333, 0.5, 0.3517], ["N", 0.0, 0.8333, 0.3517], ["N", 1.0, 0.3333, 0.3517], ["H", 0.3333, 1.0, 0.3306], ["H", 0.1667, 0.1667, 0.3306], ["H", 0.3333, 0.5, 0.3306], ["H", 0.5, 0.8333, 0.3306], ["H", 0.6667, 0.6667, 0.3306], ["H", 0.6667, 0.1667, 0.3306], ["H", 0.8333, 0.5, 0.3306], ["H", 0.0, 0.8333, 0.3306], ["H", 1.0, 0.3333, 0.3306], ["Ga", 0.9926, 0.4948, 0.0064], ["Ga", 0.1572, 0.8317, 0.9999], ["Ga", 0.9982, 0.9961, 0.999], ["Ga", 0.1693, 0.3319, 0.0071], ["Ga", 0.323, 0.6632, 0.9989], ["Ga", 0.3508, 0.1632, 0.9985], ["Ga", 0.4919, 0.4941, 0.9987], ["Ga", 0.662, 0.827, 0.9944], ["Ga", 0.4981, 0.0121, 0.9982], ["Ga", 0.6427, 0.3063, 0.9994], ["Ga", 0.8331, 0.6617, 0.9983], ["Ga", 0.8251, 0.1564, 0.9991], ["N", 0.1572, 0.6649, 0.0136], ["N", 0.3238, 0.9896, 0.014], ["N", 0.1743, 0.1655, 0.0117], ["N", 0.3315, 0.5024, 0.0143], ["N", 0.4958, 0.8351, 0.0094], ["N", 0.4971, 0.3345, 0.0144], ["N", 0.6623, 0.6621, 0.0111], ["N", 0.8283, 0.9925, 0.0122], ["N", 0.6673, 0.161, 0.0153], ["N", 0.8188, 0.4837, 0.0117], ["N", 0.9944, 0.8286, 0.0146], ["N", 0.9976, 0.3278, 0.0126], ["Ga", 0.1675, 0.6689, 0.0543], ["Ga", 0.3325, 0.9986, 0.0538], ["Ga", 0.1679, 0.1636, 0.0535], ["Ga", 0.3358, 0.5024, 0.0545], ["Ga", 0.5014, 0.8353, 0.0516], ["Ga", 0.4996, 0.3339, 0.0539], ["Ga", 0.6665, 0.6672, 0.052], ["Ga", 0.8317, 0.9975, 0.0525], ["Ga", 0.6666, 0.166, 0.0543], ["Ga", 0.8287, 0.4983, 0.0535], ["Ga", 0.9995, 0.8326, 0.0538], ["Ga", 0.9978, 0.3309, 0.0549], ["N", 0.0, 0.5, 0.0669], ["N", 0.1667, 0.8333, 0.0669], ["N", 0.0, 0.0, 0.0669], ["N", 0.1667, 0.3333, 0.0669], ["N", 0.3333, 0.6667, 0.0669], ["N", 0.3333, 0.1667, 0.0669], ["N", 0.5, 0.5, 0.0669], ["N", 0.6667, 0.8333, 0.0669], ["N", 0.5, 0.0, 0.0669], ["N", 0.6667, 0.3333, 0.0669], ["N", 0.8333, 0.6667, 0.0669], ["N", 0.8333, 0.1667, 0.0669], ["Ga", 0.0, 0.5, 0.1073], ["Ga", 0.1667, 0.8333, 0.1073], ["Ga", 0.0, 0.0, 0.1073], ["Ga", 0.1667, 0.3333, 0.1073], ["Ga", 0.3333, 0.6667, 0.1073], ["Ga", 0.3333, 0.1667, 0.1073], ["Ga", 0.5, 0.5, 0.1073], ["Ga", 0.6667, 0.8333, 0.1073], ["Ga", 0.5, 0.0, 0.1073], ["Ga", 0.6667, 0.3333, 0.1073], ["Ga", 0.8333, 0.6667, 0.1073], ["Ga", 0.8333, 0.1667, 0.1073], ["N", 0.1667, 0.6667, 0.1205], ["N", 0.3333, 1.0, 0.1205], ["N", 0.1667, 0.1667, 0.1205], ["N", 0.3333, 0.5, 0.1205], ["N", 0.5, 0.8333, 0.1205], ["N", 0.5, 0.3333, 0.1205], ["N", 0.6667, 0.6667, 0.1205], ["N", 0.8333, 1.0, 0.1205], ["N", 0.6667, 0.1667, 0.1205], ["N", 0.8333, 0.5, 0.1205], ["N", 0.0, 0.8333, 0.1205], ["N", 1.0, 0.3333, 0.1205], ["Ga", 0.1667, 0.6667, 0.1609], ["Ga", 0.3333, 1.0, 0.1609], ["Ga", 0.1667, 0.1667, 0.1609], ["Ga", 0.3333, 0.5, 0.1609], ["Ga", 0.5, 0.8333, 0.1609], ["Ga", 0.5, 0.3333, 0.1609], ["Ga", 0.6667, 0.6667, 0.1609], ["Ga", 0.8333, 1.0, 0.1609], ["Ga", 0.6667, 0.1667, 0.1609], ["Ga", 0.8333, 0.5, 0.1609], ["Ga", 0.0, 0.8333, 0.1609], ["Ga", 1.0, 0.3333, 0.1609], ["N", 0.0, 0.5, 0.1741], ["N", 0.1667, 0.8333, 0.1741], ["N", 0.0, 0.0, 0.1741], ["N", 0.1667, 0.3333, 0.1741], ["N", 0.3333, 0.6667, 0.1741], ["N", 0.3333, 0.1667, 0.1741], ["N", 0.5, 0.5, 0.1741], ["N", 0.6667, 0.8333, 0.1741], ["N", 0.5, 0.0, 0.1741], ["N", 0.6667, 0.3333, 0.1741], ["N", 0.8333, 0.6667, 0.1741], ["N", 0.8333, 0.1667, 0.1741], ["Ga", 0.0, 0.5, 0.2146], ["Ga", 0.1667, 0.8333, 0.2146], ["Ga", 0.0, 0.0, 0.2146], ["Ga", 0.1667, 0.3333, 0.2146], ["Ga", 0.3333, 0.6667, 0.2146], ["Ga", 0.3333, 0.1667, 0.2146], ["Ga", 0.5, 0.5, 0.2146], ["Ga", 0.6667, 0.8333, 0.2146], ["Ga", 0.5, 0.0, 0.2146], ["Ga", 0.6667, 0.3333, 0.2146], ["Ga", 0.8333, 0.6667, 0.2146], ["Ga", 0.8333, 0.1667, 0.2146], ["N", 0.1667, 0.6667, 0.2278], ["N", 0.3333, 1.0, 0.2278], ["N", 0.1667, 0.1667, 0.2278], ["N", 0.3333, 0.5, 0.2278], ["N", 0.5, 0.8333, 0.2278], ["N", 0.5, 0.3333, 0.2278], ["N", 0.6667, 0.6667, 0.2278], ["N", 0.8333, 1.0, 0.2278], ["N", 0.6667, 0.1667, 0.2278], ["N", 0.8333, 0.5, 0.2278], ["N", 0.0, 0.8333, 0.2278], ["N", 1.0, 0.3333, 0.2278], ["H", 0.3333, 1.0, 0.2488], ["H", 0.1667, 0.1667, 0.2488], ["H", 0.3333, 0.5, 0.2488], ["H", 0.5, 0.8333, 0.2488], ["H", 0.6667, 0.6667, 0.2488], ["H", 0.6667, 0.1667, 0.2488], ["H", 0.8333, 0.5, 0.2488], ["H", 0.0, 0.8333, 0.2488], ["H", 1.0, 0.3333, 0.2488], ["N", 0.9881, 0.5264, 0.6173], ["O", 0.2209, 0.2564, 0.7655], ["N", 0.4958, 0.4584, 0.7624], ["O", 0.0086, 0.6588, 0.8896], ["Ca", 0.1119, 0.6415, 0.9356], ["O", 0.6276, 0.6789, 0.6621], ["O", 0.9619, 0.8393, 0.9166], ["O", 0.7737, 0.267, 0.7881], ["N", 0.5751, 0.8835, 0.6603], ["O", 0.2948, 0.4904, 0.7915], ["O", 0.3255, 0.8291, 0.9172], ["Si", 0.1807, 0.3151, 0.794], ["Ca", 0.2565, 0.7931, 0.8733], ["O", 0.6897, 0.8804, 0.8519], ["Ca", 0.4864, 0.1258, 0.6496], ["N", 0.5035, 0.7892, 0.7141], ["Ca", 0.8096, 0.0486, 0.7978], ["Si", 0.9284, 0.3392, 0.7723], ["O", 0.8196, 0.4208, 0.8328], ["Ca", 0.1985, 0.1454, 0.8662], ["O", 0.1319, 0.3703, 0.6752], ["Ca", 0.3904, 0.5937, 0.6659], ["Si", 0.9435, 0.8452, 0.6363], ["N", 0.4171, 0.1662, 0.7668], ["Ca", 0.8519, 0.0185, 0.936], ["O", 0.5673, 0.2808, 0.6873], ["O", 0.5543, 0.5894, 0.8116], ["O", 0.7047, 0.3392, 0.6202], ["O", 0.5439, 0.4174, 0.8582], ["O", 0.4753, 0.7148, 0.7706], ["O", 0.5942, 0.5055, 0.7089], ["O", 0.043, 0.9826, 0.6168], ["Si", 0.6639, 0.0221, 0.861], ["O", 0.1663, 0.6923, 0.8298], ["N", 0.0076, 0.9874, 0.9614], ["O", 0.0525, 0.5045, 0.709], ["O", 0.1788, 0.9171, 0.7796], ["Ca", 0.2873, 0.3562, 0.9296], ["Si", 0.9276, 0.1722, 0.8815], ["Si", 0.4655, 0.5709, 0.7836], ["Si", 0.8633, 0.367, 0.6306], ["Si", 0.9281, 0.6001, 0.7598], ["O", 0.8004, 0.1512, 0.9624], ["O", 0.4998, 0.9899, 0.6156], ["Ca", 0.7687, 0.5945, 0.8218], ["N", 0.3473, 0.2611, 0.7184], ["N", 0.047, 0.2186, 0.9092], ["O", 0.3812, 0.7051, 0.6192], ["N", 0.8882, 0.3785, 0.6647], ["Si", 0.5205, 0.3862, 0.8918], ["Si", 0.0872, 0.677, 0.6363], ["N", 0.8451, 0.7559, 0.8624], ["O", 0.6507, 0.3832, 0.9069], ["N", 0.412, 0.3775, 0.6635], ["O", 0.4572, 0.463, 0.9618], ["Si", 0.0645, 0.3838, 0.9044], ["Ca", 0.7465, 0.8045, 0.7051], ["Ca", 0.4707, 0.1091, 0.7217], ["Ca", 0.7228, 0.2387, 0.9328], ["Ca", 0.194, 0.7449, 0.7126], ["Ca", 0.4266, 0.7106, 0.933], ["Ca", 0.0481, 0.4592, 0.8301], ["N", 0.3765, 0.8895, 0.7508], ["O", 0.4972, 0.4769, 0.6148], ["O", 0.3185, 0.0734, 0.8367], ["Ca", 0.9618, 0.877, 0.7602], ["O", 0.9059, 0.677, 0.7867], ["N", 0.8739, 0.6699, 0.9607], ["N", 0.9048, 0.0277, 0.7274], ["O", 0.1244, 0.9128, 0.8721], ["O", 0.3701, 0.1991, 0.6188], ["Ca", 0.6771, 0.5227, 0.645], ["O", 0.7624, 0.4864, 0.7461], ["O", 0.0063, 0.7207, 0.7363], ["N", 0.0109, 0.5126, 0.7692], ["N", 0.662, 0.8575, 0.6154], ["N", 0.7537, 0.0837, 0.8919], ["Ca", 0.2471, 0.6973, 0.7878], ["Ca", 0.794, 0.3486, 0.7084], ["Ca", 0.0098, 0.1704, 0.6455], ["O", 0.413, 0.9588, 0.8028], ["O", 0.1917, 0.8034, 0.6164], ["O", 0.4065, 0.9533, 0.6864], ["Ca", 0.4405, 0.3028, 0.8168], ["O", 0.5713, 0.2066, 0.8239], ["Si", 0.6473, 0.5419, 0.7417], ["O", 0.1553, 0.6261, 0.662], ["Si", 0.9914, 0.8358, 0.9511], ["N", 0.7619, 0.1369, 0.8356], ["O", 0.8735, 0.248, 0.7423], ["Si", 0.4691, 0.3524, 0.6942], ["O", 0.6466, 0.8015, 0.9559], ["O", 0.2173, 0.3238, 0.619], ["O", 0.3708, 0.2471, 0.8999], ["O", 0.1496, 0.8477, 0.9595], ["O", 0.0092, 0.7557, 0.6526], ["N", 0.0181, 0.2821, 0.7912], ["Si", 0.5413, 0.9281, 0.6925], ["Si", 0.5164, 0.8597, 0.6265], ["Si", 0.3464, 0.9929, 0.7746], ["N", 0.4908, 0.968, 0.8578], ["Si", 0.8507, 0.9019, 0.8483], ["O", 0.8951, 0.9116, 0.8158], ["Ca", 0.6614, 0.6017, 0.9405], ["O", 0.6662, 0.9726, 0.7572], ["N", 0.8694, 0.9121, 0.658], ["Ca", 0.8455, 0.4391, 0.8814], ["Si", 0.3672, 0.3394, 0.6303], ["O", 0.875, 0.2323, 0.6176], ["N", 0.4976, 0.1557, 0.9707], ["Si", 0.0543, 0.4633, 0.6773], ["O", 0.224, 0.2672, 0.8218], ["Ca", 0.1021, 0.86, 0.8227], ["Ca", 0.5664, 0.6361, 0.8605], ["Si", 0.9799, 0.7883, 0.8855], ["Si", 0.783, 0.0744, 0.7317], ["N", 0.9979, 0.3463, 0.8709], ["Ca", 0.1068, 0.2515, 0.7216], ["O", 0.5116, 0.5268, 0.9025], ["O", 0.2226, 0.5128, 0.9098], ["Si", 0.4477, 0.044, 0.8328], ["O", 0.831, 0.7128, 0.6162], ["N", 0.6749, 0.081, 0.7067], ["O", 0.729, 0.7069, 0.7459], ["O", 0.951, 0.4121, 0.9217], ["Si", 0.5047, 0.843, 0.7475], ["O", 0.9557, 0.0569, 0.8626], ["Ca", 0.3335, 0.0167, 0.9332], ["Si", 0.3727, 0.2786, 0.753], ["Si", 0.6998, 0.8355, 0.6484], ["Si", 0.7378, 0.2594, 0.8215], ["O", 0.2647, 0.6201, 0.9638]]}, "structure_after_r2scan": {"lattice_angstrom": [[9.567, 5.524, 0.0], [-9.567, 5.524, 0.0], [0.0, 0.0, 48.421]], "sites_fractional": [["Ga", 0.0074, 0.5102, 0.5794], ["Ga", 0.1734, 0.8322, 0.58], ["Ga", 0.0099, 0.999, 0.5797], ["Ga", 0.1758, 0.3366, 0.5804], ["Ga", 0.3417, 0.6727, 0.5804], ["Ga", 0.3395, 0.1697, 0.5801], ["Ga", 0.5054, 0.503, 0.5776], ["Ga", 0.6736, 0.8375, 0.5788], ["Ga", 0.5042, 0.0033, 0.5773], ["Ga", 0.6731, 0.3374, 0.5802], ["Ga", 0.8369, 0.6725, 0.5792], ["Ga", 0.8416, 0.175, 0.5803], ["N", 0.1758, 0.6694, 0.5657], ["N", 0.3357, 0.003, 0.5667], ["N", 0.1729, 0.1689, 0.5667], ["N", 0.3377, 0.5045, 0.5666], ["N", 0.505, 0.8371, 0.5651], ["N", 0.5064, 0.334, 0.5661], ["N", 0.6705, 0.6698, 0.5654], ["N", 0.8449, 0.008, 0.5673], ["N", 0.6735, 0.1712, 0.5666], ["N", 0.8353, 0.5044, 0.5661], ["N", 0.0071, 0.8331, 0.566], ["N", 0.01, 0.3406, 0.5671], ["Ga", 0.1681, 0.6669, 0.5258], ["Ga", 0.3328, 0.0003, 0.526], ["Ga", 0.1674, 0.167, 0.5262], ["Ga", 0.3331, 0.5009, 0.5261], ["Ga", 0.5, 0.833, 0.5255], ["Ga", 0.5011, 0.3329, 0.5258], ["Ga", 0.6673, 0.6672, 0.5255], ["Ga", 0.8352, 0.0017, 0.5264], ["Ga", 0.6681, 0.1678, 0.526], ["Ga", 0.8331, 0.5006, 0.526], ["Ga", 0.0009, 0.833, 0.5259], ["Ga", 0.0019, 0.3347, 0.5264], ["N", 0.0, 0.5, 0.5126], ["N", 0.1667, 0.8333, 0.5126], ["N", 0.0, 0.0, 0.5126], ["N", 0.1667, 0.3333, 0.5126], ["N", 0.3333, 0.6667, 0.5126], ["N", 0.3333, 0.1667, 0.5126], ["N", 0.5, 0.5, 0.5126], ["N", 0.6667, 0.8333, 0.5126], ["N", 0.5, 0.0, 0.5126], ["N", 0.6667, 0.3333, 0.5126], ["N", 0.8333, 0.6667, 0.5126], ["N", 0.8333, 0.1667, 0.5126], ["Ga", 0.0, 0.5, 0.4722], ["Ga", 0.1667, 0.8333, 0.4722], ["Ga", 0.0, 0.0, 0.4722], ["Ga", 0.1667, 0.3333, 0.4722], ["Ga", 0.3333, 0.6667, 0.4722], ["Ga", 0.3333, 0.1667, 0.4722], ["Ga", 0.5, 0.5, 0.4722], ["Ga", 0.6667, 0.8333, 0.4722], ["Ga", 0.5, 0.0, 0.4722], ["Ga", 0.6667, 0.3333, 0.4722], ["Ga", 0.8333, 0.6667, 0.4722], ["Ga", 0.8333, 0.1667, 0.4722], ["N", 0.1667, 0.6667, 0.459], ["N", 0.3333, 1.0, 0.459], ["N", 0.1667, 0.1667, 0.459], ["N", 0.3333, 0.5, 0.459], ["N", 0.5, 0.8333, 0.459], ["N", 0.5, 0.3333, 0.459], ["N", 0.6667, 0.6667, 0.459], ["N", 0.8333, 1.0, 0.459], ["N", 0.6667, 0.1667, 0.459], ["N", 0.8333, 0.5, 0.459], ["N", 0.0, 0.8333, 0.459], ["N", 1.0, 0.3333, 0.459], ["Ga", 0.1667, 0.6667, 0.4185], ["Ga", 0.3333, 1.0, 0.4185], ["Ga", 0.1667, 0.1667, 0.4185], ["Ga", 0.3333, 0.5, 0.4185], ["Ga", 0.5, 0.8333, 0.4185], ["Ga", 0.5, 0.3333, 0.4185], ["Ga", 0.6667, 0.6667, 0.4185], ["Ga", 0.8333, 1.0, 0.4185], ["Ga", 0.6667, 0.1667, 0.4185], ["Ga", 0.8333, 0.5, 0.4185], ["Ga", 0.0, 0.8333, 0.4185], ["Ga", 1.0, 0.3333, 0.4185], ["N", 0.0, 0.5, 0.4053], ["N", 0.1667, 0.8333, 0.4053], ["N", 0.0, 0.0, 0.4053], ["N", 0.1667, 0.3333, 0.4053], ["N", 0.3333, 0.6667, 0.4053], ["N", 0.3333, 0.1667, 0.4053], ["N", 0.5, 0.5, 0.4053], ["N", 0.6667, 0.8333, 0.4053], ["N", 0.5, 0.0, 0.4053], ["N", 0.6667, 0.3333, 0.4053], ["N", 0.8333, 0.6667, 0.4053], ["N", 0.8333, 0.1667, 0.4053], ["Ga", 0.0, 0.5, 0.3649], ["Ga", 0.1667, 0.8333, 0.3649], ["Ga", 0.0, 0.0, 0.3649], ["Ga", 0.1667, 0.3333, 0.3649], ["Ga", 0.3333, 0.6667, 0.3649], ["Ga", 0.3333, 0.1667, 0.3649], ["Ga", 0.5, 0.5, 0.3649], ["Ga", 0.6667, 0.8333, 0.3649], ["Ga", 0.5, 0.0, 0.3649], ["Ga", 0.6667, 0.3333, 0.3649], ["Ga", 0.8333, 0.6667, 0.3649], ["Ga", 0.8333, 0.1667, 0.3649], ["N", 0.1667, 0.6667, 0.3517], ["N", 0.3333, 1.0, 0.3517], ["N", 0.1667, 0.1667, 0.3517], ["N", 0.3333, 0.5, 0.3517], ["N", 0.5, 0.8333, 0.3517], ["N", 0.5, 0.3333, 0.3517], ["N", 0.6667, 0.6667, 0.3517], ["N", 0.8333, 1.0, 0.3517], ["N", 0.6667, 0.1667, 0.3517], ["N", 0.8333, 0.5, 0.3517], ["N", 0.0, 0.8333, 0.3517], ["N", 1.0, 0.3333, 0.3517], ["H", 0.3333, 1.0, 0.3306], ["H", 0.1667, 0.1667, 0.3306], ["H", 0.3333, 0.5, 0.3306], ["H", 0.5, 0.8333, 0.3306], ["H", 0.6667, 0.6667, 0.3306], ["H", 0.6667, 0.1667, 0.3306], ["H", 0.8333, 0.5, 0.3306], ["H", 0.0, 0.8333, 0.3306], ["H", 1.0, 0.3333, 0.3306], ["Ga", 0.9924, 0.4958, 0.0059], ["Ga", 0.1558, 0.8332, 0.9996], ["Ga", 0.9971, 0.9975, 0.9994], ["Ga", 0.1689, 0.3331, 0.0067], ["Ga", 0.3224, 0.6635, 0.9985], ["Ga", 0.3497, 0.1643, 0.9983], ["Ga", 0.4921, 0.4956, 0.9986], ["Ga", 0.6613, 0.8284, 0.9945], ["Ga", 0.4966, 0.0135, 0.9982], ["Ga", 0.6414, 0.3073, 0.9991], ["Ga", 0.8318, 0.6627, 0.9986], ["Ga", 0.8237, 0.1576, 0.999], ["N", 0.1571, 0.6663, 0.0134], ["N", 0.3227, 0.9906, 0.0141], ["N", 0.1735, 0.1667, 0.0118], ["N", 0.3312, 0.5034, 0.0141], ["N", 0.4946, 0.836, 0.0094], ["N", 0.4962, 0.3354, 0.0144], ["N", 0.6616, 0.6637, 0.0114], ["N", 0.8272, 0.9941, 0.0124], ["N", 0.6659, 0.1621, 0.0152], ["N", 0.8187, 0.4849, 0.0118], ["N", 0.9939, 0.8297, 0.0147], ["N", 0.997, 0.3286, 0.0126], ["Ga", 0.1674, 0.6691, 0.0539], ["Ga", 0.3322, 0.9986, 0.0536], ["Ga", 0.1681, 0.164, 0.0533], ["Ga", 0.3358, 0.5025, 0.0542], ["Ga", 0.5011, 0.8355, 0.0514], ["Ga", 0.4996, 0.334, 0.0538], ["Ga", 0.6662, 0.6674, 0.0519], ["Ga", 0.8313, 0.9977, 0.0524], ["Ga", 0.6664, 0.1661, 0.0542], ["Ga", 0.8286, 0.4982, 0.0533], ["Ga", 0.9995, 0.8328, 0.0537], ["Ga", 0.9978, 0.331, 0.0545], ["N", 0.0, 0.5, 0.0669], ["N", 0.1667, 0.8333, 0.0669], ["N", 0.0, 0.0, 0.0669], ["N", 0.1667, 0.3333, 0.0669], ["N", 0.3333, 0.6667, 0.0669], ["N", 0.3333, 0.1667, 0.0669], ["N", 0.5, 0.5, 0.0669], ["N", 0.6667, 0.8333, 0.0669], ["N", 0.5, 0.0, 0.0669], ["N", 0.6667, 0.3333, 0.0669], ["N", 0.8333, 0.6667, 0.0669], ["N", 0.8333, 0.1667, 0.0669], ["Ga", 0.0, 0.5, 0.1073], ["Ga", 0.1667, 0.8333, 0.1073], ["Ga", 0.0, 0.0, 0.1073], ["Ga", 0.1667, 0.3333, 0.1073], ["Ga", 0.3333, 0.6667, 0.1073], ["Ga", 0.3333, 0.1667, 0.1073], ["Ga", 0.5, 0.5, 0.1073], ["Ga", 0.6667, 0.8333, 0.1073], ["Ga", 0.5, 0.0, 0.1073], ["Ga", 0.6667, 0.3333, 0.1073], ["Ga", 0.8333, 0.6667, 0.1073], ["Ga", 0.8333, 0.1667, 0.1073], ["N", 0.1667, 0.6667, 0.1205], ["N", 0.3333, 1.0, 0.1205], ["N", 0.1667, 0.1667, 0.1205], ["N", 0.3333, 0.5, 0.1205], ["N", 0.5, 0.8333, 0.1205], ["N", 0.5, 0.3333, 0.1205], ["N", 0.6667, 0.6667, 0.1205], ["N", 0.8333, 1.0, 0.1205], ["N", 0.6667, 0.1667, 0.1205], ["N", 0.8333, 0.5, 0.1205], ["N", 0.0, 0.8333, 0.1205], ["N", 1.0, 0.3333, 0.1205], ["Ga", 0.1667, 0.6667, 0.1609], ["Ga", 0.3333, 1.0, 0.1609], ["Ga", 0.1667, 0.1667, 0.1609], ["Ga", 0.3333, 0.5, 0.1609], ["Ga", 0.5, 0.8333, 0.1609], ["Ga", 0.5, 0.3333, 0.1609], ["Ga", 0.6667, 0.6667, 0.1609], ["Ga", 0.8333, 1.0, 0.1609], ["Ga", 0.6667, 0.1667, 0.1609], ["Ga", 0.8333, 0.5, 0.1609], ["Ga", 0.0, 0.8333, 0.1609], ["Ga", 1.0, 0.3333, 0.1609], ["N", 0.0, 0.5, 0.1741], ["N", 0.1667, 0.8333, 0.1741], ["N", 0.0, 0.0, 0.1741], ["N", 0.1667, 0.3333, 0.1741], ["N", 0.3333, 0.6667, 0.1741], ["N", 0.3333, 0.1667, 0.1741], ["N", 0.5, 0.5, 0.1741], ["N", 0.6667, 0.8333, 0.1741], ["N", 0.5, 0.0, 0.1741], ["N", 0.6667, 0.3333, 0.1741], ["N", 0.8333, 0.6667, 0.1741], ["N", 0.8333, 0.1667, 0.1741], ["Ga", 0.0, 0.5, 0.2146], ["Ga", 0.1667, 0.8333, 0.2146], ["Ga", 0.0, 0.0, 0.2146], ["Ga", 0.1667, 0.3333, 0.2146], ["Ga", 0.3333, 0.6667, 0.2146], ["Ga", 0.3333, 0.1667, 0.2146], ["Ga", 0.5, 0.5, 0.2146], ["Ga", 0.6667, 0.8333, 0.2146], ["Ga", 0.5, 0.0, 0.2146], ["Ga", 0.6667, 0.3333, 0.2146], ["Ga", 0.8333, 0.6667, 0.2146], ["Ga", 0.8333, 0.1667, 0.2146], ["N", 0.1667, 0.6667, 0.2278], ["N", 0.3333, 1.0, 0.2278], ["N", 0.1667, 0.1667, 0.2278], ["N", 0.3333, 0.5, 0.2278], ["N", 0.5, 0.8333, 0.2278], ["N", 0.5, 0.3333, 0.2278], ["N", 0.6667, 0.6667, 0.2278], ["N", 0.8333, 1.0, 0.2278], ["N", 0.6667, 0.1667, 0.2278], ["N", 0.8333, 0.5, 0.2278], ["N", 0.0, 0.8333, 0.2278], ["N", 1.0, 0.3333, 0.2278], ["H", 0.3333, 1.0, 0.2488], ["H", 0.1667, 0.1667, 0.2488], ["H", 0.3333, 0.5, 0.2488], ["H", 0.5, 0.8333, 0.2488], ["H", 0.6667, 0.6667, 0.2488], ["H", 0.6667, 0.1667, 0.2488], ["H", 0.8333, 0.5, 0.2488], ["H", 0.0, 0.8333, 0.2488], ["H", 1.0, 0.3333, 0.2488], ["N", 0.9833, 0.5255, 0.6175], ["O", 0.2045, 0.2525, 0.7656], ["N", 0.4786, 0.4549, 0.7628], ["O", 0.0014, 0.6643, 0.8909], ["Ca", 0.1093, 0.6458, 0.9351], ["O", 0.6153, 0.6744, 0.6623], ["O", 0.9471, 0.8397, 0.9174], ["O", 0.7587, 0.2635, 0.7887], ["N", 0.5655, 0.8806, 0.6607], ["O", 0.2774, 0.486, 0.7919], ["O", 0.3215, 0.8365, 0.9178], ["Si", 0.1644, 0.3107, 0.7942], ["Ca", 0.2473, 0.7947, 0.8738], ["O", 0.6766, 0.8803, 0.8543], ["Ca", 0.4755, 0.1214, 0.65], ["N", 0.4852, 0.7861, 0.7143], ["Ca", 0.7929, 0.0462, 0.7979], ["Si", 0.9123, 0.3351, 0.7726], ["O", 0.8064, 0.4207, 0.8331], ["Ca", 0.1882, 0.1491, 0.8668], ["O", 0.1161, 0.3655, 0.6744], ["Ca", 0.3756, 0.5882, 0.6652], ["Si", 0.9333, 0.8415, 0.6369], ["N", 0.4013, 0.164, 0.7673], ["Ca", 0.8522, 0.0231, 0.9355], ["O", 0.5512, 0.2763, 0.6875], ["O", 0.5377, 0.5915, 0.8117], ["O", 0.6982, 0.3398, 0.6198], ["O", 0.5338, 0.4227, 0.8579], ["O", 0.4545, 0.7106, 0.7705], ["O", 0.5771, 0.5003, 0.7093], ["O", 0.0322, 0.9804, 0.6175], ["Si", 0.6535, 0.0257, 0.8621], ["O", 0.1545, 0.6944, 0.8305], ["N", 0.0043, 0.9901, 0.9619], ["O", 0.0404, 0.4956, 0.7096], ["O", 0.164, 0.9148, 0.7806], ["Ca", 0.2866, 0.371, 0.9289], ["Si", 0.9196, 0.1778, 0.8815], ["Si", 0.4476, 0.5684, 0.7837], ["Si", 0.8556, 0.3669, 0.6308], ["Si", 0.9104, 0.5953, 0.7604], ["O", 0.7994, 0.1555, 0.9624], ["O", 0.4936, 0.9891, 0.6158], ["Ca", 0.7523, 0.5943, 0.8225], ["N", 0.3303, 0.2564, 0.7185], ["N", 0.0434, 0.2272, 0.9089], ["O", 0.3739, 0.7035, 0.6192], ["N", 0.8736, 0.3808, 0.665], ["Si", 0.5131, 0.3925, 0.8913], ["Si", 0.0794, 0.6757, 0.6367], ["N", 0.8362, 0.7588, 0.8634], ["O", 0.6451, 0.3941, 0.9068], ["N", 0.399, 0.375, 0.6636], ["O", 0.4587, 0.4663, 0.9616], ["Si", 0.0593, 0.3907, 0.9035], ["Ca", 0.727, 0.8012, 0.706], ["Ca", 0.4462, 0.1017, 0.7216], ["Ca", 0.7198, 0.2405, 0.932], ["Ca", 0.1767, 0.735, 0.7133], ["Ca", 0.4267, 0.722, 0.9324], ["Ca", 0.0354, 0.46, 0.8291], ["N", 0.3593, 0.8873, 0.7512], ["O", 0.4904, 0.4739, 0.6151], ["O", 0.3057, 0.0721, 0.8373], ["Ca", 0.9473, 0.8731, 0.7604], ["O", 0.8876, 0.6734, 0.787], ["N", 0.8701, 0.6708, 0.9612], ["N", 0.8864, 0.0227, 0.7285], ["O", 0.1167, 0.918, 0.8739], ["O", 0.3621, 0.1965, 0.6189], ["Ca", 0.6663, 0.5172, 0.6464], ["O", 0.7453, 0.4821, 0.7466], ["O", 0.9914, 0.7154, 0.7369], ["N", 0.9937, 0.5091, 0.7704], ["N", 0.6552, 0.8568, 0.6158], ["N", 0.7463, 0.092, 0.8927], ["Ca", 0.2294, 0.6986, 0.7878], ["Ca", 0.7749, 0.3408, 0.7086], ["Ca", 0.0022, 0.1655, 0.6457], ["O", 0.3995, 0.958, 0.8033], ["O", 0.185, 0.8027, 0.617], ["O", 0.3924, 0.9503, 0.6856], ["Ca", 0.4253, 0.2986, 0.8163], ["O", 0.5583, 0.2059, 0.8248], ["Si", 0.6301, 0.5373, 0.7422], ["O", 0.1432, 0.6232, 0.6629], ["Si", 0.9856, 0.8375, 0.9514], ["N", 0.7506, 0.1371, 0.8362], ["O", 0.8563, 0.2434, 0.7427], ["Si", 0.4533, 0.3482, 0.6944], ["O", 0.6444, 0.8055, 0.9562], ["O", 0.2097, 0.3222, 0.6189], ["O", 0.3651, 0.2531, 0.9001], ["O", 0.1451, 0.8506, 0.9595], ["O", 0.0015, 0.7542, 0.653], ["N", 0.0016, 0.2771, 0.7915], ["Si", 0.5257, 0.9245, 0.6925], ["Si", 0.5092, 0.8583, 0.6269], ["Si", 0.3314, 0.9912, 0.7752], ["N", 0.4799, 0.97, 0.8587], ["Si", 0.8374, 0.9027, 0.8495], ["O", 0.8775, 0.911, 0.8169], ["Ca", 0.6612, 0.605, 0.939], ["O", 0.6474, 0.9688, 0.7574], ["N", 0.8592, 0.907, 0.6589], ["Ca", 0.8397, 0.4461, 0.8812], ["Si", 0.3588, 0.3369, 0.6303], ["O", 0.8687, 0.2321, 0.6181], ["N", 0.495, 0.1562, 0.9709], ["Si", 0.0399, 0.4589, 0.6776], ["O", 0.2088, 0.2629, 0.8219], ["Ca", 0.0898, 0.8629, 0.8239], ["Ca", 0.5437, 0.6369, 0.8595], ["Si", 0.9705, 0.7922, 0.8863], ["Si", 0.7645, 0.0699, 0.7321], ["N", 0.9895, 0.3508, 0.8705], ["Ca", 0.0856, 0.2469, 0.7228], ["O", 0.501, 0.5315, 0.9022], ["O", 0.2167, 0.5236, 0.9084], ["Si", 0.4351, 0.043, 0.8333], ["O", 0.8227, 0.7088, 0.6167], ["N", 0.6566, 0.0776, 0.7073], ["O", 0.7113, 0.7023, 0.7463], ["O", 0.9468, 0.4183, 0.9216], ["Si", 0.4864, 0.8399, 0.7476], ["O", 0.9444, 0.0574, 0.8638], ["Ca", 0.3268, 0.0248, 0.9322], ["Si", 0.3563, 0.2755, 0.7531], ["Si", 0.69, 0.8315, 0.6489], ["Si", 0.7245, 0.2589, 0.822], ["O", 0.2643, 0.6195, 0.9634]]}, "definitions": "The barrier for holes is the channel's valence edge less the insulator's, and that for electrons is the insulator's conduction edge less the channel's. By our own rule, the glass's valence edge passes over one filled level for every 20 anions, which in oxides usually puts it 0.2 to 0.7 eV under the highest, and with nitrogen can put it further. Its conduction edge passes over up to as many empty levels that are spread over fewer than ten atoms.", "run_times": ["r²SCAN and HSE06 on the channel's crystal (4 atoms): 11 s on 16 vCPUs (Intel Xeon).", "melt, quench and vibrations of the glass with PET-MAD, 6 runs (120 atoms): 1,123 to 2,894 s each on 4 vCPUs (AMD EPYC, Intel Xeon).", "r²SCAN relaxation of the glass in the DFT code, 6 runs (120 atoms): 176 to 477 s each on 16 vCPUs (Intel Xeon).", "levels of the glass in the DFT code, once with HSE06 and twice with dielectric-dependent PBE0, 6 runs (120 atoms): 323 to 515 s each on 16 vCPUs (Intel Xeon).", "melt and quench of the insulator on the channel with PET-MAD, 10 runs (300 atoms): 971 to 1,404 s each on 16 vCPUs (AMD EPYC, Intel Xeon).", "r²SCAN relaxation of the stack in the DFT code, 10 runs (390 atoms): 422 to 1,479 s each on 16 vCPUs (Intel Xeon)."]}